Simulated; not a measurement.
{"formula": "CaB8O11(OH)4", "space_group": "P2_1", "property": "effective masses", "method": {"name": "r²SCAN without spin–orbit coupling or phonons, as the bare bands' conductivity masses, averaged over each edge's carriers at 300 K", "program": "The DFT code and BoltzTraP2 26.3.1", "known_error": "We have no test on bands as narrow as its holes', whose masses depend strongly on the functional, and whose real carriers often hop as small polarons, while in our tests the electrons' masses of 12 semiconductors were 8% off HSE06's."}, "notes": ["A carrier's mass is the harmonic mean over directions.", "The distance to the next band is the least at one k-point, among the states within 0.1 eV of the edge.", "Values are capped at 50 mₑ. A heavier mass is only rough, and the interpolation's noise can make it far too light.", "The remaining notes are on the crystal's structure and ground state.", "The gap in r²SCAN is typically 20 to 30% too narrow, by our tests."], "values": {"electron_mass_mₑ": 0.66, "electron_masses_by_direction_mₑ": {"along b": 0.58, "at 6° from a": 0.69, "at 6° from the normal to the ab plane": 0.74}, "electron_density_of_states_mass_mₑ": 0.66, "effective_density_of_conduction_states_at_300_K_per_cm3": 1.3e+19, "conduction_bottom_at": "Γ", "distance_to_the_next_conduction_band_eV": 1.13, "hole_mass_mₑ": 4.8, "hole_masses_by_direction_mₑ": {"along b": 2.4, "along c": 4.7, "normal to the bc plane": "over 50"}, "hole_density_of_states_mass_mₑ": 6.1, "effective_density_of_valence_states_at_300_K_per_cm3": 3.7e+20, "valence_top_at": "Γ", "distance_to_the_next_valence_band_eV": 0.1}, "structure": {"cell": {"a": 7.446, "b": 8.321, "c": 9.778, "beta": 108.06}, "sites": [["Ca", "2a", 0.0987, 0.0011, 0.2777], ["H", "2a", 0.3272, 0.5241, 0.906], ["H", "2a", 0.373, 0.5293, 0.1782], ["H", "2a", 0.3645, 0.05, 0.5692], ["H", "2a", 0.3643, 0.0136, 0.1026], ["B", "2a", 0.013, 0.3329, 0.4869], ["B", "2a", 0.0375, 0.3428, 0.0193], ["B", "2a", 0.0816, 0.0925, 0.9029], ["B", "2a", 0.0872, 0.0922, 0.6428], ["B", "2a", 0.1267, 0.3785, 0.2822], ["B", "2a", 0.3848, 0.0825, 0.8492], ["B", "2a", 0.4053, 0.4802, 0.7308], ["B", "2a", 0.4159, 0.4716, 0.48], ["O", "2a", -0.0003, 0.2479, 0.6024], ["O", "2a", 0.0162, 0.2567, 0.8971], ["O", "2a", 0.0103, 0.0193, 0.7549], ["O", "2a", 0.0195, 0.9992, 0.0044], ["O", "2a", 0.0531, 0.9866, 0.5204], ["O", "2a", 0.0752, 0.2705, 0.3804], ["O", "2a", 0.1096, 0.2828, 0.1547], ["O", "2a", 0.2746, 0.5097, 0.8017], ["O", "2a", 0.2892, 0.0858, 0.9473], ["O", "2a", 0.2938, 0.106, 0.7069], ["O", "2a", 0.3175, 0.443, 0.3399], ["O", "2a", 0.3328, 0.4523, 0.5862], ["O", "2a", 0.4008, 0.0239, 0.4827], ["O", "2a", 0.4039, 0.9769, 0.2048], ["O", "2a", 0.4248, 0.5527, 0.1001]], "relaxed_in": "r²SCAN", "starting_structure": "a measured one from the Crystallography Open Database"}, "ground_state": {"method": "r²SCAN", "program": "dft", "energy_above_hull_meV_per_atom": 0, "magnetic_order": "none"}, "notes_on_the_results": {"notes": ["Holes, whose edge lies at Γ: 2.41 mₑ along b, 4.73 along c and 240 normal to the bc plane, with a harmonic mean of 4.76. Their density-of-states mass, with all bands and valleys, is 6.05 mₑ. At the edge's own wavevector, the next band lies 0.31 eV lower. Among the states within 0.1 eV of the edge, that vertical distance falls to about 0.10 eV."]}, "run_times": {"this_property": ["r²SCAN single point with band energies, 5 runs (56 atoms, 3×3×3 k-mesh): from 41 s (bands at 35 k-points) to 2.6 min (bands at 320 k-points) on 16 vCPUs (AMD EPYC), summing to 8.7 min.", "BoltzTraP2, band interpolation and Boltzmann transport (56 atoms, 6 bands, 480 irreducible k-points): 3 s on 4 vCPUs (AMD EPYC).", "Together these used 2.3 vCPU-hours."]}}